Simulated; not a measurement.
{"formula": "Ca2ZrWO6", "space_group": "P2_1/c", "property": "lattice thermal conductivity", "of": {"temperature_K": 600}, "method": {"name": "the phonons' Boltzmann equation with three-phonon, four-phonon and isotope scattering but none by spins, and wave-like tunnelling between branches, on forces from r²SCAN+U", "program": "The DFT code, phono3py 4.13 and FourPhonon 1.3, with our own scripts for the force constants", "known_error": "Our test against measurement left out runs that failed such a check."}, "notes": ["The crystal is taken as perfectly ordered, and any mixing of its elements on one kind of site, as in a solid solution, would usually lower the conductivity, and greatly if their masses differ widely.", "An element's sites are numbered in the order in which the structure lists them.", "Wavevectors q are in the reciprocal axes of the conventional cell.", "The values leave out spin–orbit coupling.", "The remaining notes are on the crystal's structure and ground state.", "The gap in r²SCAN+U may be too narrow, but a U on Mo or W can also open a gap in a crystal that is really a metal.", "The magnetic orders were compared without spin–orbit coupling, which is strong on W, and can change which is lowest.", "r²SCAN+U can choose the wrong magnetic order, or give one to a crystal that really has none."], "caution": "Some of these results are doubtful; see the notes after them.", "structure": {"cell": {"a": 5.548, "b": 5.719, "c": 9.645, "beta": 125.19}, "sites": [["Ca", "4e", 0.2659, 0.0528, 0.7493], ["Zr", "2a", 0, 0, 0], ["W", "2d", 0.5, 0, 0.5], ["O", "4e", 0.1521, 0.0355, 0.2552], ["O", "4e", 0.2545, 0.7051, 0.0562], ["O", "4e", 0.3591, 0.2092, 0.0541]], "relaxed_in": "r²SCAN+U (U = 3 eV on W)", "starting_structure": "a guess, made by putting other elements into a known structure and scaling its cell"}, "values": {"conductivity_W_per_m_K": null}, "ground_state": {"method": "r²SCAN+U", "program": "dft", "energy_above_hull_meV_per_atom": 57, "magnetic_order": "antiferromagnetic"}, "notes_on_the_results": {"notes": ["The conductivity isn't settled, since the fitted force constants miss the cubic forces by 38.5%, where the limit is 25%. That is a failure of the fit, which in a magnet or a metal can come of the electrons changing their state as the atoms move.", "The solution itself came to 3.05 W/(m K), as a mean over directions. That and the figures below may be far off, and count as no values. The force constants were fitted to the forces in 36 randomly displaced supercells, with Born charges found by perturbation theory with PBEsol+U, on the crystal as relaxed in that, with a U of 6.2 eV on W.", "By direction, the solution came to 2.96 W/(m K) along a, 2.89 along b and 2.99 along c, and its principal values are 2.86, 2.89 and 3.39. The lowest lies 25° from a.", "The forces are those of the antiferromagnetic state that was calculated, at 0 K. Its spins or orbitals then have less symmetry than the crystal, so the fit averages the force constants over their domains, and misses the harmonic forces by 0.9%. Heat that the spins carry is left out, and so is their scattering of phonons. That scattering would lower the lattice's part, above all where the spins are disordered. In our test at 300 K, MnF₂, MnO and MnTe, and NiO and Fe₂O₃ with a U, came out at 0.7 to 1.4 times their measured conductivities, but Cr₂O₃ at 3.4 times.", "The heat capacity is 3.11 MJ/(m³ K). In displacements as large as classical thermal motion's, the cubic forces are 24% of the harmonic ones. The strongest bonds set that figure, which says little of a loosely held atom. Over all the modes, most of which carry little heat, the phonons' widths are on average 4.5% of their frequencies. Four-phonon collisions make 10% of the scattering of those that carry the heat.", "Half of the heat is carried by phonons below 69 cm⁻¹, and nine tenths below 210, in a spectrum that reaches 777. Half is carried by free paths of over 14 nm, in modes that hold 0.60% of the heat capacity. Half is carried by phonons that are faster than 3.2 km/s, and half by those that live longer than 3.8 ps. These medians follow whichever modes still carry the heat, so more scattering can raise them.", "By frequency, in steps of 50 cm⁻¹ from zero, the shares of the heat are 23, 49, 13, 5, 4 and 2%, with 5% above 300. By branch, counted from the lowest at each wavevector, the first 6 carry 21, 25, 25, 5, 4 and 1%, and the other 54 together 20%.", "These are the 8 modes with the largest shares of the heat on this mesh of 315 wavevectors, each with its number of equivalent wavevectors, its frequency, speed and lifetime, and their joint share: branch 3 at q = (0, 1/7, 0), ×2, 57 cm⁻¹, 6.7 km/s, 10 ps, 4.2%; branch 3 at q = (1/9, 0, −2/9), ×2, 51 cm⁻¹, 6.0 km/s, 12 ps, 3.4%; branch 3 at q = (1/9, 0, −1/45), ×2, 50 cm⁻¹, 6.3 km/s, 11 ps, 3.4%; branch 3 at q = (0, 0, 1/5), ×2, 61 cm⁻¹, 6.9 km/s, 8.7 ps, 3.4%; branch 2 at q = (1/9, 1/7, −1/45), ×4, 42 cm⁻¹, 3.9 km/s, 10 ps, 2.2%; branch 2 at q = (0, 0, 1/5), ×2, 29 cm⁻¹, 3.2 km/s, 26 ps, 2.2%; branch 3 at q = (1/9, 1/7, −1/45), ×4, 78 cm⁻¹, 6.3 km/s, 3.8 ps, 2.2%; branch 3 at q = (0, 1/7, 1/5), ×4, 78 cm⁻¹, 5.9 km/s, 4.4 ps, 2.2%. The modes nearest Γ also stand for the longer waves that the mesh misses, so their shares, and those of the lowest frequencies, depend on the mesh.", "It would be 8% higher without four-phonon scattering, the same with one isotope of each element, and the same by relaxation times. Tunnelling between modes gives 24% of it, or 0.74 W/(m K), which is left out of the shares of the heat above. Our own correction for the longest sound waves, which phono3py's mesh samples poorly, gives 13% of the conductivity. In grains of 100 nm, whose walls scatter every phonon, it is 2.59 W/(m K), or 85% as much. That includes 0.75 W/(m K) of tunnelling, which was calculated again with the walls' scattering added to the modes' widths. Of the heat in those grains, tunnelling aside, half is carried below 78 cm⁻¹ and nine tenths below 233, and the lowest three branches carry 65%. With tunnelling, the conductivity within such a grain is 2.56 W/(m K) along a, 2.48 along b and 2.53 along c. Tunnelling isn't calculated again for the mean values without four-phonon scattering and with one isotope of each element, but is held at 0.74 W/(m K).", "By the fitted force constants, the lowest optical mode at Γ is 91 cm⁻¹, moving the atoms mostly along a, with 51% of its kinetic energy on W, 21% on O (12% on O2), 16% on Zr and 12% on Ca; and the lowest mode of the waves that double the cell, at q = (0, 0, 1/2), is 62 cm⁻¹, with 44% of its kinetic energy on W, 22% on Zr, 20% on O and 14% on Ca. A mode can be low because its atoms are heavy, so these shares needn't show which atom is held most loosely.", "At 600 K its phonons are strongly damped. Heat then also shifts their frequencies, which is left out, and can change the value by a third or more.", "A separate calculation of its harmonic spectrum, by frozen waves, found no imaginary mode at its own wavevectors.", "The remaining notes are on the crystal's structure and ground state.", "The lowest calculated mixture of competing phases rests on the fitted energy of W, with which that metal's compounds are usually off by 0.1 eV for each of its atoms, and seldom by over 0.3. Alloys and other metal-rich compounds of W are left out in r²SCAN+U, and one of them might lower the mixture."]}, "run_times": {"this_property": ["Drawing of randomly displaced supercells: 3 s on 4 vCPUs (AMD EPYC).", "r²SCAN+U single point, 40 runs (spin-polarised): from 86 s (160 atoms, 3 k-points) to 16 min (200 atoms, 4 k-points) on 16 vCPUs, summing to 4.6 h.", "PBEsol+U single point, 2 runs (40 atoms, 16 k-points, spin-polarised): 46 s to 1.7 min each on 4 vCPUs (Intel Xeon).", "PBEsol+U single point (40 atoms, 90 k-points, spin-polarised): 80 s on 16 vCPUs (Intel Xeon).", "PBEsol+U search for the lowest filling of the orbitals (40 atoms, 6 k-points, spin-polarised, light settings): 5.6 min on 4 vCPUs (Intel Xeon).", "PBEsol+U relaxation (40 atoms, 16 k-points, spin-polarised, 9 steps): 21 s on 16 vCPUs (AMD EPYC).", "PBEsol+U single point with band energies, 3 runs (40 atoms, 90 k-points, spin-polarised): from 39 s (bands at 27 k-points) to 2.9 min (bands at 75 k-points) on 16 vCPUs, summing to 5.0 min.", "PBEsol+U DFPT permittivity and Born charges with their ground state (40 atoms, 36 k-points, further k-points of its own for the field's response, spin-polarised): 7.8 min on 16 vCPUs (Intel Xeon).", "phono3py and FourPhonon, phonon Boltzmann transport with three-phonon scattering and randomly sampled four-phonon processes, after a fit of force constants to given forces (20 atoms, 315 three-phonon q-points): 5.3 min on 16 vCPUs (AMD EPYC).", "Together these used 79 vCPU-hours."]}}